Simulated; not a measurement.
{"material": "amorphous Si₆₆Al₂₆Ba₈ oxynitride with 34% N", "nominal_atomic_percent": {"Al": 10.28, "Ba": 3.16, "N": 20.56, "O": 39.91, "Si": 26.09}, "how_its_cells_were_made": "The learned potential PET-MAD-S 1.6 cooled 6 melts of about 98 atoms (starting temperature 3700 to 4300 K) at 82 to 95 K/ps, with its pressure corrected to DFT's, to 45% of their starting temperature, and then to 300 K in a few ps. VASP, in r²SCAN+rVV10 without spin, then relaxed each glass's atoms and volume at 0 K. Springs kept the hot anions from pairing. So fast a quench leaves more disorder than a real glass has, and the composition may really crystallise or unmix.", "cell": "Number 1 of 6. One cell's values scatter about the glass's.", "atoms_in_the_cell": {"Al": 10, "Ba": 3, "N": 20, "O": 40, "Si": 26}, "structure": {"method": "A learned potential's quench, last relaxed in r²SCAN+rVV10 by our DFT code.", "cubic_cell_side_angstrom": 10.688, "positions_angstrom": {"Al": [[8.53, 7.2, 9.02], [3.86, 7.28, 10.53], [6.63, 1.81, 9.95], [4.2, 6.0, 7.45], [2.08, 2.06, 3.31], [1.87, 10.11, 8.05], [8.62, 1.02, 4.3], [1.52, 1.74, 0.43], [1.23, 7.96, 3.42], [4.38, 7.2, 2.47]], "Ba": [[6.7, 9.36, 7.3], [3.81, 4.07, 0.32], [6.28, 4.07, 4.69]], "N": [[3.53, 0.22, 8.06], [3.6, 8.42, 3.75], [9.57, 10.27, 4.98], [8.12, 5.95, 7.78], [10.08, 7.88, 3.37], [8.36, 6.97, 1.06], [7.86, 8.97, 3.17], [7.11, 3.13, 8.58], [1.8, 2.99, 1.72], [0.68, 4.3, 5.83], [8.69, 5.0, 5.34], [5.65, 0.12, 10.18], [7.21, 2.62, 0.73], [5.5, 7.93, 1.02], [0.69, 9.71, 9.87], [0.13, 5.39, 0.83], [9.65, 3.58, 7.73], [3.53, 9.19, 0.05], [1.02, 1.6, 4.78], [1.06, 4.99, 8.77]], "O": [[6.98, 7.68, 9.61], [0.65, 2.43, 9.81], [8.47, 7.8, 5.7], [3.84, 10.47, 5.52], [3.05, 0.6, 3.13], [1.39, 8.42, 7.85], [5.55, 10.22, 2.22], [9.47, 9.22, 0.92], [10.55, 6.59, 6.74], [9.17, 8.78, 8.3], [6.3, 5.39, 0.39], [8.7, 4.91, 10.04], [0.78, 0.06, 6.91], [9.86, 3.06, 1.14], [3.49, 6.31, 1.31], [4.26, 6.36, 9.14], [4.99, 4.36, 7.24], [5.27, 6.52, 3.86], [2.61, 5.89, 6.75], [1.48, 8.6, 1.8], [1.9, 7.25, 10.28], [5.5, 3.91, 2.34], [4.87, 7.3, 6.39], [10.29, 7.13, 9.55], [3.09, 1.27, 10.61], [3.35, 2.31, 6.0], [0.61, 0.52, 1.26], [6.9, 0.59, 4.34], [1.49, 2.62, 7.45], [1.71, 6.35, 4.0], [1.48, 9.59, 4.52], [9.02, 0.85, 10.63], [8.94, 2.4, 5.31], [0.08, 4.37, 3.25], [2.42, 3.66, 4.27], [5.54, 1.63, 6.87], [4.88, 2.31, 9.2], [8.17, 4.66, 2.06], [8.8, 1.24, 2.6], [5.9, 9.01, 4.78]], "Si": [[8.92, 6.31, 6.31], [9.57, 3.73, 5.96], [8.97, 8.22, 2.09], [4.84, 7.76, 4.83], [1.89, 8.85, 0.3], [1.09, 5.57, 7.07], [1.25, 4.86, 4.25], [1.76, 2.77, 5.82], [8.7, 1.94, 1.2], [0.03, 8.54, 8.7], [6.76, 4.11, 1.41], [0.48, 3.32, 8.51], [0.47, 0.07, 5.33], [10.23, 10.48, 0.33], [0.41, 3.91, 1.74], [9.06, 5.42, 0.88], [9.06, 8.73, 4.44], [3.08, 10.02, 4.12], [5.62, 3.01, 7.84], [6.75, 7.0, 0.38], [5.12, 9.63, 0.73], [0.76, 6.05, 10.07], [6.52, 9.93, 3.52], [4.16, 0.76, 9.55], [8.32, 4.37, 8.5], [4.01, 0.98, 6.59]]}}, "density": {"method": "The volume that VASP's r²SCAN+rVV10 gave after the learned potential's quench.", "known_error": "It was 4% from the measured density (root mean square) in 45 oxide glasses and dense films.", "g_per_cm3": 3.17}, "thermal_conductivity": {"method": "Calculated by the harmonic theory of Allen and Feldman, in r²SCAN+rVV10 without spin, by our plane-wave PAW DFT code. That relaxed the cell's atoms again at its volume, to 0.003 eV/Å, and found its force constants by perturbation theory, at 500 eV and Γ. They were interpolated to 4×4×4 wavevectors, with the long-ranged forces of the Born charges. A mode's diffusivity sums its couplings to the others by the heat flux, and we gave that sum's delta function a Gaussian's standard deviation of 1.6 meV, which is four spacings of the lower half of the modes. The modes have Bose–Einstein statistics, and the structure is frozen at every temperature. Anharmonicity, the long free paths of sound waves, any electrons' heat and a film's interfaces are left out.", "known_error": "It usually reads low, and it failed its check on films. For about 55 bulk oxide glasses at room temperature, it gave a median 0.8 of the measured value, and 0.65 to 1.1 for eight in ten. About a quarter of those were measured as diffusivities, which we multiplied by our own heat capacities. For 19 oxide and nitride films the median was 0.8 too, but that range was 0.5 to 1.6, and it predicted the changes between one laboratory's films no better than assuming none. In–Zn and In–Ga–Zn oxides read 0.45 to 0.75, and no oxide of Hf or Zr could be checked. Other temperatures are nearly unchecked, and the cold values can be much lower still, as Si₃N₄'s was at 100 K.", "at_300_k_w_per_m_k": 0.971, "along_x_y_and_z_at_300_k_w_per_m_k": [0.899, 1.01, 1.0], "by_temperature_w_per_m_k": {"100 K": 0.391, "150 K": 0.602, "200 K": 0.762, "250 K": 0.881, "300 K": 0.971, "400 K": 1.09, "500 K": 1.17, "600 K": 1.21}}, "dielectric_response": {"method": "Perturbation theory in r²SCAN+rVV10 by our DFT code, on a shifted 2×2×2 mesh, with the ions' part from the harmonic modes at Γ. One soft mode can dominate that part in a cell.", "known_error": "These weren't themselves checked against measurements. In 356 oxide cells both constants were a median 2% above those of a method in VASP, whose static constant erred by about 25% against measured oxides. That one was 1.6 to 1.8 times too high for five of nine films with much La or Zr, and only 0.4 to 0.6 of the four highest measured constants, those of Nb₂O₅, SrTa₂O₆, LaLuO₃ and a bismuth borate.", "electronic_dielectric_constant": 3.06, "static_dielectric_constant": 8.9, "mean_born_charges_e": {"Al": 2.76, "Ba": 2.77, "N": -2.17, "O": -1.87, "Si": 3.17}}, "run_times": ["r²SCAN+rVV10 relaxation, perturbation theory with a field and Allen–Feldman sums in our DFT code (99 atoms): 384 s on 16 vCPUs (AMD EPYC)."]}